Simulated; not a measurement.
{"formula": "Ba2GeBi5", "space_group": "I4mm", "property": "orbital make-up of the electronic states", "method": {"name": "r²SCAN+rVV10, with Löwdin's projections of the states", "program": "our DFT code", "known_error": "In our tests on 61 crystals, our DFT code and VASP agreed within 0.05 eV on a centre and 1 point on a share nine times in ten, but another choice of orbitals often changes a share by 10 to 60% of itself, and typically moves a centre by 0.1 eV, or by 0.3 for an early metal's d and 0.7 for a metal's p."}, "notes": ["Our DFT code projects the states on free atoms' orbitals, made orthogonal by Löwdin's method, and our own script averages over energy, so counts and shares are approximate.", "A shell's centre is the mean energy of the middle 80% of its filled states, over all its element's atoms, and its marks are the means around their 10% and 90% points. Its count includes its share of the bonds, so a formally empty shell has one too.", "Energies are from the Fermi level, and states are counted down to −17 eV. A shell may have gaps between its marks, so its centre is a mean and needn't be a level. Weight in a distant band can pull a mark far out, and the centre too.", "Densities of states are of both spins, and are converged to about 5%, except beside narrow peaks and in dips. Those at the Fermi level are averaged over about 0.1 eV, so beside a steep edge they take in its tail.", "The rest of the states lies in shells that aren't named, such as most elements' outer s, or in no orbital, as between the atoms. Most metals' empty p shells aren't projected on, so their neighbours' counts and shares take in part of that weight.", "The empty d shell of Ba is projected on for the shares, and not for the counts.", "The d shell of Ba is wide enough to take in part of the neighbours' states, so its weight at the Fermi level can be too high.", "These states are calculated without spin–orbit coupling, which would split Ba 5p and Bi 6p."], "caution": "The crystal's structure or ground state is in some doubt; see the notes after the results.", "values": {"filled_shells": {"Ba 5p": {"electrons_per_atom": 6.0, "centre_eV": -14.06, "lower_mark_eV": -14.2, "upper_mark_eV": -13.6}, "Ge 4s": {"electrons_per_atom": 1.8, "centre_eV": -7.71, "lower_mark_eV": -10.4, "upper_mark_eV": -3.2}, "Ge 4p": {"electrons_per_atom": 2.6, "centre_eV": -2.62, "lower_mark_eV": null, "upper_mark_eV": -0.8}, "Bi 6s": {"electrons_per_atom": 1.9, "centre_eV": -10.78, "lower_mark_eV": -12.5, "upper_mark_eV": -6.9}, "Bi 6p": {"electrons_per_atom": 3.5, "centre_eV": -2.41, "lower_mark_eV": -6.0, "upper_mark_eV": -0.6}}, "states_at_the_fermi_level_per_eV_per_atom": 0.65, "mean_states_per_eV_per_atom_in_ranges_from_the_fermi_level": {"−1.5 to 0 eV": 0.52, "−0.3 to 0 eV": 0.56, "0 to 0.3 eV": 0.55, "0 to 1.5 eV": 0.54}, "shares_at_the_fermi_level_percent": {"Bi 6p": 65, "Ba 5d": 17, "Ge 4p": 8, "Bi 6s": 6, "Ge 4s": 1, "the rest": 4}, "states_at_the_fermi_level_per_eV_per_atom_of_its_element": {"Ba 5d": 0.43, "Ge 4s": 0.047, "Ge 4p": 0.41, "Bi 6s": 0.058, "Bi 6p": 0.67}}, "structure": {"cell": {"a": 7.312, "c": 10.508}, "sites": [["Ba", "4b", 0, 0.5, 0], ["Ge", "2a", 0, 0, 0.1295], ["Bi", "2a", 0, 0, 0.4027], ["Bi", "8c", 0.2225, 0.2225, 0.7487]], "relaxed_in": "r²SCAN+rVV10", "starting_structure": "a calculated one from the Alexandria database"}, "ground_state": {"method": "r²SCAN+rVV10", "program": "our DFT code", "energy_above_hull_meV_per_atom": 136, "magnetic_order": "none"}, "notes_on_the_results": {"notes": ["Part of Ge 4p lies far down, among the s bands, which pull its lower mark down to −7.9 eV, so that isn't given as a value.", "Within 1.5 eV of the Fermi level the density of states, per eV and atom and averaged over about 0.1 eV, is highest (0.84) at +1.20 eV. Within 1.5 eV of the Fermi level it is lowest (0.26) at −0.50 eV.", "The remaining notes are on the crystal's structure and ground state.", "Spin–orbit coupling takes the ground state's density of states at the Fermi level from 0.65 to 0.46 per eV per atom. So large a change may come from a sharp peak, and is then unreliable."]}, "run_times": {"this_property": ["Our DFT code, r²SCAN+rVV10 single point with density of states, 2 runs (8 atoms, 7×7×7 k-mesh, 13×13×13 k-mesh for the density of states): 51 to 55 s each on 16 vCPUs (AMD EPYC).", "Of these, the runs added for the analysis of the shells (methods run: r²SCAN+rVV10) used 15 vCPU-minutes.", "Of these, the runs added for the analysis of the Fermi level (methods run: r²SCAN+rVV10) used 14 vCPU-minutes.", "A calculation may also rest on runs that weren't added for it."]}}